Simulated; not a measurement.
{"material": "amorphous SiO₂/largely crystalline HfO₂ with an oxide layer of 50% Gd and 50% Ho", "family": "dipole layers between amorphous silica and largely crystalline hafnia", "design": {"dopant": "Ho", "codopant": "Gd", "share": 50}, "added_cations_1e14_per_cm2": {"Gd": 3.63, "Ho": 3.63}, "method": "Learned potentials made this structure. NEP89 quenched the two films, and PET-MAD relaxed them, and then, with every mass set to 25 u, melted the middle of the stack at 5000 K, held it at 3200 K for 4.5 ps, cooled it to 1400 K in 9 ps and then to 100 K, and relaxed it. r²SCAN in VASP at 420 eV (PAW, Γ point, dipole correction) then relaxed it for up to 12 steps, towards 0.12 eV/Å. Atoms tagged 0 stayed where the potentials put them, and those tagged 2 moved as one body. A threshold shift is the vacuum step of a blank, which is the same stack with a layer of HfO₂, less this stack's. The learned potential is poor for open 4f shells, so it melted Y in place of Gd, and only the DFT relaxation tells the two apart. There Gd is trivalent, with its 4f electrons held in the core, so their levels are left out of the gap. The learned potential is poor for open 4f shells, so it melted Y in place of Ho, and only the DFT relaxation tells the two apart. There Ho is trivalent, with its 4f electrons held in the core, so their levels are left out of the gap. Our DFT code has no PAW file of Eu, Gd or Yb with 4f in the core, so VASP calculated these cells. The undoped ones are our DFT code's.", "check_against_measurements": "This method missed its check: for six elements, differences between mean shifts were 0.32 V off, where 0.25 was allowed and predicting no change gives 0.44. That supports a large change's direction, and not its size. The other quantities are unchecked. Measured with Gd alone, in other stacks: about −0.35 V from a cap of unknown dose, though +0.11 V without the gate's silicon overlayer (Caraveo-Frescas et al., Applied Physics Letters, 2012). No measured shift was compared for Ho.", "limits": "There is no silicon channel, gate metal or fixed charge, and the layer was put at the interface by hand. The potentials have no explicit long-range electrostatics. PET-MAD's energies favour large dipoles more than r²SCAN's do, so it probably exaggerates differences between layers. The slab's free faces can set its gap. The melt's height is fixed by an assumed volume for each oxide, which the added thickness mostly repeats.", "note": "This is one small glass. Its step scatters from glass to glass by 0.6 to 1.2 V, depending on the layer, so only the mean of many is a prediction. A state's shares are of its weight inside VASP's PAW spheres, and another division would give other shares.", "caution": "Some of these results are doubtful; see the notes after them.", "zero_of_the_shifts": "The blank only adds HfO₂ to HfO₂, which should shift nothing, yet its vacuum step lies 0.26 ± 0.05 V from that of the stack with no layer, for an unknown cause. So the zero of these shifts is unsure by about that much, and those from the blank were mostly more negative than the measured ones.", "threshold_shift_of_all_cells_V": {"mean": -0.358, "standard_error": 0.07, "cells": 127, "mean_from_the_stack_with_no_layer": -0.099}, "r2SCAN": {"vacuum_step_hafnia_less_silica_eV": -1.844, "slab_gap_eV": 3.96, "highest_filled_state_shares": {"Si": 0.01, "O": 0.97, "Hf": 0.0, "Gd": 0.0, "Ho": 0.02}, "lowest_empty_state_shares": {"Si": 0.0, "O": 0.15, "Hf": 0.84, "Gd": 0.01, "Ho": 0.0}, "threshold_shift_V": 0.451, "largest_force_left_eV_per_angstrom": 0.101, "dopants": {"Gd": {"effective_coordination_number": 6.14, "oxygen_bond_angstrom": 2.295, "share_of_its_oxygens_on_Si": 0.23, "share_of_its_oxygens_on_Hf": 0.77}, "Ho": {"effective_coordination_number": 4.33, "oxygen_bond_angstrom": 2.186, "share_of_its_oxygens_on_Si": 0.62, "share_of_its_oxygens_on_Hf": 0.31}}, "Si_O_Si_bridges": 41, "oxygens_on_one_Si": 14, "O_O_bonds": 0}, "structure_from_the_learned_potentials": {"cell_angstrom": [10.5, 10.5, 29.0], "elements": "Si O O O O O O O O O Si Si O Si O O O O O Si O O Si Si Si O O Si O O O O O Si Si Si Si O O O Si O Si O O Si O Si O O O O O O O Si Si O O Si O Si Si O O Si O O O O O Si Hf Hf O Hf Hf O O O Hf O Hf O O O O O O O O O O O Hf Hf O O O O O O O O O O O Hf O O O Hf O Hf Hf O Hf O O Hf O Hf Hf O O Hf O O Hf O O Hf Hf O Hf O O O Hf O Hf O O Hf O O O Gd O O O O O O Ho O O Gd Gd Ho Ho O Ho Gd", "tags": "01001000000011111010000110011010001111010101011010101011001001100001111011121212221222222221112211222112122112121211121212221112211121211112122111111111111111111111", "positions_angstrom": [[1.001, 0.464, 6.143], [0.583, 9.448, 10.052], [0.733, 9.462, 5.516], [10.414, 1.648, 5.801], [2.1, 8.5, 11.934], [9.079, 9.995, 8.48], [3.467, 5.588, 7.355], [7.79, 6.24, 5.154], [2.524, 7.428, 5.53], [0.857, 7.606, 7.467], [3.625, 1.691, 6.606], [9.263, 5.832, 5.737], [2.009, 4.013, 17.93], [3.412, 10.238, 14.673], [4.573, 0.931, 10.492], [7.682, 3.507, 12.823], [8.129, 6.72, 11.14], [1.061, 4.887, 7.704], [1.436, 0.622, 11.958], [0.24, 6.236, 8.097], [2.949, 3.075, 7.093], [9.174, 3.035, 7.834], [0.988, 7.881, 5.865], [9.032, 5.65, 10.332], [3.102, 3.948, 11.111], [4.939, 6.402, 5.206], [7.831, 2.153, 5.776], [0.721, 1.914, 11.271], [10.35, 6.345, 9.66], [4.55, 7.909, 7.287], [4.15, 2.923, 11.929], [6.599, 3.22, 7.834], [0.977, 0.293, 7.748], [2.572, 4.368, 7.967], [8.682, 3.177, 11.654], [0.035, 0.054, 9.02], [5.041, 4.402, 16.122], [7.502, 9.054, 10.368], [10.41, 6.859, 5.145], [5.891, 7.965, 12.065], [3.802, 6.824, 6.322], [7.999, 2.597, 10.25], [9.294, 2.764, 6.21], [8.023, 4.934, 9.289], [5.089, 1.95, 5.938], [6.818, 7.601, 10.823], [3.056, 3.978, 9.452], [7.906, 3.385, 8.811], [3.423, 0.726, 16.025], [3.947, 0.714, 7.84], [6.879, 9.479, 16.301], [9.305, 6.053, 7.361], [0.159, 1.49, 9.806], [6.349, 5.993, 7.316], [3.343, 5.477, 11.501], [4.666, 1.354, 12.057], [7.565, 9.588, 8.81], [6.233, 4.165, 5.38], [3.835, 3.562, 15.484], [6.339, 5.727, 5.71], [6.504, 0.295, 8.585], [4.845, 0.111, 9.092], [0.926, 9.531, 11.655], [2.498, 0.951, 5.695], [7.126, 8.416, 7.791], [6.422, 2.822, 6.247], [9.533, 4.225, 5.485], [9.571, 4.498, 11.305], [5.876, 6.967, 9.633], [1.646, 3.21, 11.394], [4.478, 9.12, 9.546], [5.906, 7.376, 8.022], [1.724, 2.816, 19.743], [8.813, 2.817, 19.629], [1.837, 9.368, 18.135], [8.784, 7.061, 23.427], [5.31, 8.06, 19.792], [1.78, 8.315, 21.842], [8.383, 0.73, 14.292], [1.783, 0.34, 22.037], [3.532, 9.727, 22.326], [5.282, 8.315, 21.844], [2.397, 2.499, 16.338], [0.036, 5.911, 23.85], [3.532, 3.104, 23.797], [8.783, 5.588, 22.04], [0.033, 8.351, 23.799], [5.281, 3.065, 21.841], [7.029, 3.103, 23.796], [7.032, 8.354, 23.802], [3.534, 0.664, 23.85], [3.532, 9.476, 20.165], [2.073, 6.766, 17.947], [7.172, 6.932, 19.691], [3.533, 4.476, 22.326], [0.033, 9.726, 22.328], [1.783, 1.408, 18.036], [4.97, 4.167, 17.878], [0.033, 3.103, 23.795], [7.032, 0.664, 23.855], [1.783, 3.066, 21.841], [6.952, 9.426, 20.169], [3.861, 0.538, 13.309], [3.533, 5.913, 23.853], [5.115, 6.757, 18.222], [8.782, 8.315, 21.844], [5.285, 0.34, 22.036], [10.45, 0.155, 18.369], [4.827, 5.985, 15.898], [5.282, 5.59, 22.037], [1.871, 9.747, 14.53], [7.032, 9.726, 22.33], [0.057, 1.649, 19.879], [1.784, 7.06, 23.424], [5.323, 2.77, 19.702], [7.056, 1.743, 19.862], [8.679, 8.405, 16.085], [8.782, 0.339, 22.041], [5.006, 9.219, 18.089], [5.283, 1.811, 23.424], [3.477, 6.927, 20.114], [8.782, 1.812, 23.426], [5.282, 7.061, 23.426], [7.031, 5.914, 23.85], [3.524, 4.217, 20.164], [3.542, 0.242, 18.504], [8.896, 1.389, 18.041], [0.033, 0.664, 23.851], [1.784, 1.813, 23.424], [10.453, 6.978, 19.577], [0.093, 9.487, 20.152], [1.766, 8.057, 19.723], [7.031, 4.477, 22.326], [0.174, 4.196, 20.122], [0.034, 4.477, 22.325], [6.877, 4.205, 20.098], [3.482, 1.673, 19.97], [8.862, 4.219, 18.16], [8.761, 8.082, 19.838], [1.785, 5.591, 22.034], [5.535, 7.942, 16.46], [3.529, 8.354, 23.796], [8.782, 3.065, 21.842], [3.523, 5.535, 18.624], [10.046, 9.568, 12.521], [5.149, 1.412, 18.127], [8.309, 8.252, 14.231], [0.158, 5.446, 18.023], [6.171, 1.082, 12.619], [6.512, 3.831, 15.865], [4.185, 8.874, 15.196], [10.346, 9.868, 16.261], [8.856, 9.214, 18.221], [0.928, 2.352, 15.196], [7.791, 9.695, 12.84], [10.259, 7.046, 16.443], [7.366, 6.993, 16.75], [0.049, 0.6, 14.254], [7.005, 5.326, 18.12], [1.484, 8.322, 16.197], [6.951, 2.292, 14.306], [9.852, 2.117, 12.173], [3.828, 7.601, 11.103], [7.013, 0.181, 18.231]]}, "structure_after_r2SCAN": {"cell_angstrom": [10.5, 10.5, 29.0], "elements": "Si O O O O O O O O O Si Si O Si O O O O O Si O O Si Si Si O O Si O O O O O Si Si Si Si O O O Si O Si O O Si O Si O O O O O O O Si Si O O Si O Si Si O O Si O O O O O Si Hf Hf O Hf Hf O O O Hf O Hf O O O O O O O O O O O Hf Hf O O O O O O O O O O O Hf O O O Hf O Hf Hf O Hf O O Hf O Hf Hf O O Hf O O Hf O O Hf Hf O Hf O O O Hf O Hf O O Hf O O O Gd O O O O O O Ho O O Gd Gd Ho Ho O Ho Gd", "tags": "01001000000011111010000110011010001111010101011010101011001001100001111011121212221222222221112211222112122112121211121212221112211121211112122111111111111111111111", "positions_angstrom": [[1.001, 0.464, 6.143], [0.606, 9.489, 10.034], [0.733, 9.462, 5.516], [10.414, 1.648, 5.801], [2.061, 8.606, 11.967], [9.079, 9.995, 8.48], [3.467, 5.588, 7.355], [7.79, 6.24, 5.154], [2.524, 7.428, 5.53], [0.857, 7.606, 7.467], [3.625, 1.691, 6.606], [9.263, 5.832, 5.737], [1.709, 4.275, 17.677], [3.167, 10.452, 14.533], [4.512, 1.05, 10.413], [7.645, 3.569, 12.818], [8.08, 6.742, 11.131], [1.061, 4.887, 7.704], [1.411, 0.725, 11.879], [0.24, 6.236, 8.097], [2.949, 3.075, 7.093], [9.174, 3.035, 7.834], [0.988, 7.881, 5.865], [9.005, 5.695, 10.321], [3.044, 4.063, 11.085], [4.939, 6.402, 5.206], [7.831, 2.153, 5.776], [0.689, 2.004, 11.188], [10.331, 6.378, 9.655], [4.55, 7.909, 7.287], [4.092, 3.049, 11.89], [6.599, 3.22, 7.834], [0.977, 0.293, 7.748], [2.572, 4.368, 7.967], [8.642, 3.247, 11.646], [0.025, 0.074, 9.004], [4.757, 4.624, 15.85], [7.465, 9.07, 10.368], [10.41, 6.859, 5.145], [5.801, 8.021, 12.037], [3.802, 6.824, 6.322], [7.969, 2.62, 10.262], [9.294, 2.764, 6.21], [8.022, 4.94, 9.281], [5.089, 1.95, 5.938], [6.765, 7.618, 10.835], [3.064, 4.01, 9.445], [7.906, 3.385, 8.811], [3.123, 0.965, 15.861], [3.947, 0.714, 7.84], [6.557, 9.734, 16.001], [9.305, 6.053, 7.361], [0.104, 1.538, 9.752], [6.349, 5.993, 7.316], [3.265, 5.601, 11.453], [4.576, 1.478, 11.966], [7.565, 9.588, 8.81], [6.233, 4.165, 5.38], [3.525, 3.826, 15.217], [6.339, 5.727, 5.71], [6.504, 0.295, 8.585], [4.841, 0.143, 9.083], [0.884, 9.632, 11.642], [2.498, 0.951, 5.695], [7.126, 8.416, 7.791], [6.422, 2.822, 6.247], [9.533, 4.225, 5.485], [9.54, 4.557, 11.314], [5.849, 6.989, 9.629], [1.586, 3.315, 11.342], [4.464, 9.172, 9.586], [5.906, 7.376, 8.022], [1.389, 3.079, 19.483], [8.498, 3.067, 19.363], [1.522, 9.63, 17.904], [8.443, 7.332, 23.137], [4.992, 8.316, 19.526], [1.439, 8.586, 21.553], [8.199, 0.866, 14.186], [1.442, 0.612, 21.748], [3.192, 9.998, 22.037], [4.942, 8.586, 21.555], [2.136, 2.782, 16.153], [-0.305, 6.182, 23.561], [3.192, 3.375, 23.508], [8.442, 5.86, 21.751], [-0.308, 8.622, 23.51], [4.94, 3.336, 21.552], [6.688, 3.374, 23.507], [6.691, 8.625, 23.512], [3.193, 0.935, 23.561], [3.202, 9.745, 19.904], [1.77, 7.036, 17.682], [6.842, 7.215, 19.412], [3.192, 4.747, 22.037], [-0.308, 9.997, 22.039], [1.461, 1.668, 17.808], [4.608, 4.42, 17.605], [-0.308, 3.374, 23.506], [6.691, 0.935, 23.566], [1.442, 3.337, 21.552], [6.62, 9.692, 19.908], [3.751, 0.702, 13.212], [3.193, 6.184, 23.564], [4.78, 7.011, 17.966], [8.441, 8.586, 21.555], [4.944, 0.611, 21.747], [10.135, 0.413, 18.12], [4.66, 6.218, 15.626], [4.941, 5.861, 21.748], [1.627, 9.988, 14.353], [6.691, 9.997, 22.041], [-0.269, 1.915, 19.626], [1.443, 7.332, 23.135], [4.982, 3.047, 19.444], [6.727, 2.041, 19.588], [8.403, 8.7, 15.845], [8.441, 0.61, 21.752], [4.7, 9.48, 17.846], [4.942, 2.082, 23.135], [3.145, 7.2, 19.848], [8.442, 2.083, 23.137], [4.941, 7.332, 23.137], [6.69, 6.186, 23.561], [3.197, 4.493, 19.901], [3.214, 0.505, 18.264], [8.594, 1.656, 17.784], [-0.308, 0.935, 23.562], [1.443, 2.084, 23.135], [10.124, 7.256, 19.281], [-0.241, 9.75, 19.889], [1.437, 8.314, 19.46], [6.69, 4.748, 22.036], [-0.157, 4.458, 19.852], [-0.307, 4.748, 22.036], [6.518, 4.49, 19.834], [3.142, 1.95, 19.714], [8.544, 4.434, 17.891], [8.432, 8.344, 19.564], [1.445, 5.862, 21.745], [5.263, 8.181, 16.233], [3.188, 8.626, 23.507], [8.441, 3.336, 21.553], [3.197, 5.807, 18.372], [9.943, 9.739, 12.401], [4.796, 1.698, 17.884], [8.088, 8.43, 14.006], [-0.172, 5.702, 17.692], [6.075, 1.192, 12.524], [6.215, 3.988, 15.665], [3.854, 9.059, 15.065], [10.09, 10.128, 16.084], [8.536, 9.49, 17.965], [0.673, 2.7, 15.033], [7.7, 9.891, 12.649], [9.965, 7.353, 16.188], [7.113, 7.302, 16.547], [-0.14, 0.883, 14.108], [6.679, 5.558, 17.812], [1.2, 8.575, 15.991], [6.764, 2.388, 14.21], [9.825, 2.192, 12.119], [3.768, 7.702, 11.117], [6.68, 0.448, 17.965]]}, "notes_on_the_results": {"known_limit": "Where our DFT code holds a lanthanide's 4f shell in the core, it uses pslibrary's PAW files with an added f projector. That projector was set by agreement with VASP, so a repeat in VASP isn't wholly independent. "}, "run_times": ["melt and quench of 2 cells with the learned potential PET-MAD, 64 runs (164 atoms): 2,110 to 5,670 s each on 4 vCPUs (AMD EPYC, Intel Xeon).", "r²SCAN relaxation in VASP, 128 runs (164 atoms): 1,532 to 10,243 s each on 16 vCPUs (AMD EPYC, Intel Xeon).", "HSE06 single point in VASP, 4 runs (164 atoms): 1,679 to 2,540 s each on 16 vCPUs (AMD EPYC, Intel Xeon)."]}